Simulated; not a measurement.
{"formula": "Cu2CdSnTe3S", "space_group": "Cm", "property": "phonon spectrum", "method": {"name": "harmonic phonons by finite displacements in r²SCAN+rVV10", "program": "The DFT code for the forces and phonopy 4.13 for the dynamical matrices, with our own scripts for the force constants, their interpolation and the sums", "known_error": "In our tests of r²SCAN on insulators without moments, the highest optical frequency at Γ, without any longitudinal shift, was typically 1.3% from the measured one (91 crystals) and the entropy at 298 K 1.2% (62), with nine in ten within about 6 and 4%, but one soft polar mode was 30% too low. Those tests had phonopy's usual interpolation, and not this one, which hasn't been tested against measurement. It's least sure for the softest sound waves, which it can make too stiff or too soft, and so for the displacements, above all in layers, chains or molecules."}, "notes": ["The force constants are from frozen waves at 6 distinct wavevectors, on a superlattice that is at least 12 Å across.", "The band gap in r²SCAN+rVV10 is too small for Born charges, so the LO–TO splitting is left out near Γ, and the top of each band of modes may be too low. So may the highest frequency, and any gap between the bands may be too wide or not be real.", "The sums over the modes are given whether or not the crystal survives to each temperature, and leave out anharmonicity and thermal expansion.", "An instability between the calculated wavevectors could be missed, as could a weak one to a uniform strain.", "The Debye temperature is that of a Debye spectrum with the same mean frequency, and can lie far from the usual one, which rests on the sound waves.", "Wavevectors q are in the reciprocal axes of the conventional cell. After ≡ comes the shortest equivalent one.", "The values leave out spin–orbit coupling.", "The remaining notes are on the crystal's structure and ground state.", "The ground state's two gaps alone don't show whether spin–orbit coupling has inverted the bands.", "r²SCAN+rVV10 puts Cu's and Ag's filled d levels too high, so such a compound's gap is typically 0.6 to 1.1 eV too narrow, and can close."], "caution": "Some of these results are doubtful; see the notes after them.", "structure": {"cell": {"a": 8.544, "b": 8.569, "c": 7.3, "beta": 125.2}, "sites": [["Cu", "4b", 0, 0.2241, 0], ["Cd", "2a", 0.4687, 0, 0.4588], ["Sn", "2a", 0.0053, 0, 0.4693], ["Te", "2a", 0.6062, 0, 0.1873], ["Te", "4b", 0.1336, 0.25, 0.763], ["S", "2a", 0.101, 0, 0.2046]], "relaxed_in": "r²SCAN+rVV10", "starting_structure": "a calculated one from the Open Quantum Materials Database"}, "values": {"has_imaginary_modes": false, "highest_frequency_cm-1": 301, "optical_frequencies_at_gamma_cm-1": [45, 46, 63, 64, 68, 74, 121, 130, 135, 141, 150, 150, 150, 156, 160, 166, 184, 189, 264, 272, 295], "frequencies_at_zone_boundary_cm-1": {"q = (0, 0, 1/2)": [33, 37, 44, 45, 52, 55, 58, 61, 87, 103, 133, 135, 140, 142, 155, 156, 158, 163, 168, 186, 192, 266, 275, 300], "q = (1, 0, 0) ≡ (0, 1, 0)": [33, 37, 37, 42, 44, 48, 65, 68, 112, 114, 118, 133, 141, 145, 146, 156, 161, 166, 166, 184, 190, 265, 274, 295], "q = (1, 0, 1/2)": [34, 35, 40, 40, 42, 48, 61, 68, 106, 120, 121, 128, 141, 144, 149, 154, 159, 166, 167, 187, 190, 266, 277, 298], "q = (1/2, 1/2, 1/2)": [40, 43, 52, 55, 57, 61, 67, 71, 94, 103, 118, 129, 137, 141, 149, 151, 160, 166, 169, 186, 189, 267, 278, 301], "q = (1/2, 1/2, 0)": [42, 44, 50, 54, 58, 62, 70, 72, 94, 100, 118, 125, 135, 146, 150, 152, 163, 166, 167, 188, 189, 268, 276, 297]}, "dispersion_cm-1": {"(ζ, 0, 0)": {"ζ = 0": [0, 0, 0, 45, 46, 63, 64, 68, 74, 121, 130, 135, 141, 150, 150, 150, 156, 160, 166, 184, 189, 264, 272, 295], "ζ = 1/4*": [20, 22, 43, 46, 53, 59, 60, 69, 72, 121, 127, 131, 142, 147, 148, 155, 159, 161, 166, 185, 190, 265, 273, 295], "ζ = 1/2*": [31, 36, 45, 51, 54, 62, 65, 68, 83, 120, 120, 124, 142, 143, 147, 155, 163, 166, 167, 186, 190, 267, 275, 296], "ζ = 3/4*": [34, 40, 43, 46, 50, 54, 63, 64, 108, 114, 120, 127, 141, 144, 146, 154, 164, 166, 166, 185, 190, 266, 275, 296], "ζ = 1": [33, 37, 37, 42, 44, 48, 65, 68, 112, 114, 118, 133, 141, 145, 146, 156, 161, 166, 166, 184, 190, 265, 274, 295]}, "(0, ζ, 0)": {"ζ = 0": [0, 0, 0, 45, 46, 63, 64, 68, 74, 121, 130, 135, 141, 150, 150, 150, 156, 160, 166, 184, 189, 264, 272, 295], "ζ = 1/4*": [15, 20, 36, 45, 51, 60, 64, 68, 77, 118, 130, 133, 141, 148, 149, 153, 158, 160, 166, 186, 188, 265, 273, 295], "ζ = 1/2*": [28, 38, 45, 48, 55, 60, 66, 70, 81, 113, 128, 130, 141, 146, 148, 153, 159, 162, 167, 187, 188, 266, 274, 296], "ζ = 3/4*": [35, 40, 43, 46, 49, 51, 60, 71, 99, 113, 124, 132, 141, 146, 147, 154, 160, 165, 166, 186, 189, 266, 274, 296], "ζ = 1": [33, 37, 37, 42, 44, 48, 65, 68, 112, 114, 118, 133, 141, 145, 146, 156, 161, 166, 166, 184, 190, 265, 274, 295]}, "(0, 0, ζ)": {"ζ = 0": [0, 0, 0, 45, 46, 63, 64, 68, 74, 121, 130, 135, 141, 150, 150, 150, 156, 160, 166, 184, 189, 264, 272, 295], "ζ = 1/8*": [13, 14, 25, 46, 46, 61, 62, 67, 73, 121, 131, 135, 141, 146, 151, 151, 156, 162, 166, 185, 190, 264, 272, 296], "ζ = 1/4*": [24, 26, 45, 45, 49, 57, 59, 64, 70, 119, 133, 135, 140, 141, 153, 154, 156, 163, 167, 185, 191, 265, 274, 297], "ζ = 3/8*": [31, 34, 45, 45, 53, 56, 60, 61, 75, 111, 134, 134, 140, 142, 154, 156, 156, 163, 168, 186, 192, 265, 275, 299], "ζ = 1/2": [33, 37, 44, 45, 52, 55, 58, 61, 87, 103, 133, 135, 140, 142, 155, 156, 158, 163, 168, 186, 192, 266, 275, 300]}}, "density_of_states": {"bin_width_cm-1": 20, "percent_of_modes": [0, 6, 18, 10, 2, 6, 10, 15, 11, 8, 0, 0, 0, 8, 4, 0]}, "mean_frequency_cm-1": 132, "mean_frequency_by_element_cm-1": {"Cu": 118, "Cd": 95, "Sn": 131, "Te": 113, "S": 251}, "debye_temperature_of_the_mean_frequency_K": 252, "widest_gap_cm-1": 72, "branch_groups": [{"branches": 19, "range_cm-1": [0, 169], "kinetic_energy_percent": {"Te": 43, "Cu": 30, "Cd": 15}}, {"branches": 2, "range_cm-1": [184, 192], "kinetic_energy_percent": {"Sn": 54, "Te": 44}}, {"branches": 2, "range_cm-1": [264, 278], "kinetic_energy_percent": {"S": 85, "Cu": 10}}, {"branches": 1, "range_cm-1": [295, 301], "kinetic_energy_percent": {"S": 84, "Sn": 15}}], "zero_point_energy_meV_per_atom": 24.5, "vibrational_free_energy_meV_per_atom": {"50 K": 23, "100 K": 17, "200 K": -10, "298 K": -47, "600 K": -206, "1000 K": -477}, "vibrational_entropy_J_per_K_mol_atoms": {"50 K": 7.4, "100 K": 17.6, "200 K": 32.0, "298 K": 41.4, "600 K": 58.4, "1000 K": 71.0}, "isochoric_heat_capacity_J_per_K_mol_atoms": {"50 K": 10.9, "100 K": 18.3, "200 K": 22.8, "298 K": 23.9, "600 K": 24.7, "1000 K": 24.8}, "isochoric_specific_heat_at_298_K_J_per_g_K": 0.247, "mean_on_site_force_constant_N_per_m": {"Cu": 63, "Cd": 79, "Sn": 154, "Te": 118, "S": 129}, "rms_displacement_along_one_axis_at_298_K_Å": {"Cu": 0.14, "Cd": 0.134, "Sn": 0.108, "Te": 0.112, "S": 0.111}, "rms_displacement_along_one_axis_at_0_K_Å": {"Cu": 0.054, "Cd": 0.047, "Sn": 0.04, "Te": 0.04, "S": 0.053}, "rms_displacement_by_axis_at_298_K_Å": {"Cu": {"a": 0.138, "b": 0.138, "c": 0.141}, "Cd": {"a": 0.134, "b": 0.136, "c": 0.135}, "Sn": {"a": 0.112, "b": 0.11, "c": 0.105}, "Te": {"a": 0.115, "b": 0.111, "c": 0.113}, "S": {"a": 0.11, "b": 0.115, "c": 0.106}}}, "ground_state": {"method": "r²SCAN+rVV10", "program": "dft", "energy_above_hull_meV_per_atom": 32, "magnetic_order": "none"}, "notes_on_the_results": {"notes": ["For the interpolation, each force constant is shared among its pair's periodic images, with weights that fall as the seventh power of their distance, and the shares are then adjusted to meet Born and Huang's conditions of rotational invariance and zero stress. That leaves the modes at the superlattice's own wavevectors as they were calculated.", "With so small a gap the electrons are smeared by 0.15 eV, as a metal's are, which can put some of them across it.", "The zone's boundary is listed only where a wave doubles the cell. The softest mode there has 51% of its kinetic energy on Te, 30% on Cu and 11% on Cd, and moves the atoms mostly along a. Cu moves furthest.", "The dispersion's lines are in the reciprocal axes of the conventional cell, and run from Γ up to the wave that doubles the primitive cell. A point with * is interpolated, which is least sure for the lowest branches, and can make a real mode imaginary, or an imaginary one real. Without the LO–TO splitting, its longitudinal modes may be too low at ζ = 0, and any interpolated point is less sure."]}, "run_times": {"this_property": ["r²SCAN+rVV10 single point, 121 runs: from 25 s (8 atoms, 480 k-points) to 1.8 min (16 atoms, 240 k-points) on 16 vCPUs (AMD EPYC), summing to 2.0 h.", "phonopy, phonon spectrum and thermal properties from given force constants (8 atoms): 1 s on 4 vCPUs (AMD EPYC).", "phonopy, phonon spectrum and thermal properties from given force constants (8 atoms): 1 s on 1 vCPU (Intel Xeon).", "phonopy, phonon density of states from given force constants (8 atoms): 1 s on 1 vCPU (Intel Xeon).", "phonopy, phonon dispersion from given force constants (8 atoms): 1 s on 1 vCPU (Intel Xeon).", "Together these used 33 vCPU-hours."]}}